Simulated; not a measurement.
{"formula": "CeAuSn", "space_group": "P6_3mc", "property": "vacancy", "of": {"defect": "Au vacancy", "charge": 0}, "method": {"name": "r²SCAN supercell, relaxed in a fixed cell", "program": "dft", "known_error": "In 25 pure metals the vacancy's energy was 0.3 eV from the measured one on average and up to 1.1 eV off, and five vacancies other than O's in compounds with a gap were 0.2 to 1.1 eV too low; no alloy or metallic compound was checked, and of magnetic compounds only two oxides, whose O vacancies were 0.3 and 0.9 eV too high."}, "notes": ["It is in an antiferromagnetic supercell of 72 atoms that repeats every 11.3 Å.", "Without a U, a semilocal functional misjudges the 4f shell of Ce. So a vacancy that changes the number of 4f electrons may be 1 eV or more off, and in an oxide one that adds to them is probably too cheap.", "In the compound the chemical potential of Au is at most its element's, and wherever it is lower, the vacancy costs less by as much.", "This functional tends to spread holes that may really be localised, with a distortion and a deep level, and no starting structure was made to localise a single one.", "Only the neutral defect was calculated, though in a crystal with a gap a charged one may cost less.", "The values leave out spin–orbit coupling.", "The remaining notes are on the crystal's structure and ground state.", "r²SCAN leaves the 4f electron of trivalent Ce at the Fermi level, which can make an insulator a metal. A partly filled 4f shell has several states in r²SCAN, and a calculation can end in one that is up to 0.1 eV per atom above the lowest.", "The ground state's two gaps alone don't show whether spin–orbit coupling has inverted the bands.", "In our tests on intermetallic compounds and pnictides of trivalent Ce, HSE06 closed so narrow a gap in about half, and widened it in most others. So the gap in r²SCAN can be too wide as well as too narrow, and the crystal may be a metal.", "r²SCAN can choose the wrong magnetic order, or give one to a crystal that really has none."], "caution": "The crystal's structure or ground state is in some doubt; see the notes after the results.", "values": {"formation_energy_with_its_atom_put_in_its_element_eV": 1.51, "the_same_with_no_atom_moved_eV": 1.69, "element_as": "fcc Au (space group Fm-3m)", "change_of_net_moment_muB": null}, "structure": {"cell": {"a": 4.76, "c": 7.773}, "sites": [["Ce", "2a", 0, 0, 0], ["Au", "2b", "1/3", "2/3", 0.1907], ["Sn", "2b", "1/3", "2/3", 0.7768]], "relaxed_in": "r²SCAN", "starting_structure": "a measured one from the Crystallography Open Database"}, "ground_state": {"method": "r²SCAN", "program": "dft", "energy_above_hull_meV_per_atom": 0, "magnetic_order": "antiferromagnetic", "kind_of_order_is_decided_in_this_method": false}, "notes_on_the_results": {"notes": ["Relaxing moves the nearest atoms: 4 Sn by between 0.04 Å inwards and 0.09 Å outwards; 3 Ce by 0.16 Å inwards.", "It has a net moment of 0.12 μB. This cell's electrons don't divide between the spins in whole numbers, as a lone defect's would, so its moment is unsure. The crystal's gap in r²SCAN is 0.11 eV, and the vacancy leaves 1.0 holes in the valence band or near it. Its filled levels lie in the valence band or near it, so any electrons that it frees lie that low, which doesn't rule out a deep donor. Electrons or holes crowd the band of so small a cell, and an estimate of that, 0.21 eV, has been taken off the energy. Even so, the vacancy's energy can lie 0.5 eV from a lone one's.", "A learned potential (PET-OMat) gave DFT its first guess, and found no other low minimum by pushing the atoms around this vacancy.", "The remaining notes are on the crystal's structure and ground state.", "The magnetic order is undecided, since the states that were compared may fill their orbitals differently."]}, "run_times": {"this_property": ["The learned potential PET-OMat, relaxations of a supercell with a vacancy (71 atoms, 1 defect position): 30 s on 16 vCPUs (Intel Xeon).", "r²SCAN relaxation in a fixed cell, 2 runs (8 k-points, spin-polarised): 85 s (72 atoms, 4 steps) and 4.2 min (71 atoms, 5 steps) on 16 vCPUs.", "r²SCAN single point, 4 runs (spin-polarised): from 35 s (12 atoms, 192 k-points) to 7.2 min (71 atoms, 32 k-points) on 16 vCPUs, summing to 11 min.", "r²SCAN single point (12 atoms, 48 k-points, spin-polarised): 31 s on 4 vCPUs (Intel Xeon).", "Together these used 4.7 vCPU-hours.", "Its runs, timed or not, include those on the perfect crystal, but not any shared ones behind its element's energy."]}}